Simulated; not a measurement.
{"formula": "Zr2Ir2Ga", "space_group": "Immm", "property": "Mössbauer parameters", "of": {"nucleus": "193Ir"}, "method": {"name": "r²SCAN", "program": "dft", "known_error": "These runs use's own PAW data, which differ from the ground state's."}, "notes": ["Spin–orbit coupling is left out, which can move the gradients at and beside Ir. In our tests it moved some heavy elements' by next to nothing, and Bi's in Bi₂Se₃ by over half."], "structure": {"cell": {"a": 4.153, "b": 5.578, "c": 7.785}, "sites": [["Zr", "4i", 0, 0, 0.3012], ["Ir", "4g", 0, 0.2622, 0], ["Ga", "2b", 0, 0.5, 0.5]], "relaxed_in": "r²SCAN", "starting_structure": "a calculated one from the Alexandria database"}, "values": {"sites": {"Ir": {"isomer_shift_mm_per_s": 1.29, "quadrupole_splitting_mm_per_s": 4.21, "Vzz_1e21_V_per_m2": 25.0, "asymmetry": 0.76, "Vzz_axis": "along c"}}}, "ground_state": {"method": "r²SCAN", "program": "dft", "energy_above_hull_meV_per_atom": 72, "magnetic_order": "none"}, "notes_on_the_results": {"notes": ["The parameters are for atoms at rest. Velocities are for the γ ray of 73 keV. The splitting has the sign of eQVzz, for the ground level's tabulated quadrupole moment Q of +751 mb (Stone, IAEA, INDC(NDS)-0833, 2021).", "By Löwdin's projections in the DFT code, Ir's d orbitals hold 8.03 electrons, and dxy + dx²−y² − (dxz + dyz)/2 − dz² is −0.04, with z along the axis of Vzz. These counts move charge from anions to cations, so they compare only between sites with like neighbours, and to about 0.03 electron. A positive imbalance makes Vzz more positive, but uneven p orbitals, which aren't counted, often outweigh it.", "The isomer shift is against Ir metal, from the density at the nucleus by a straight line that is fitted to the measured shifts of 7 sites. So few sites make the known error itself unsure, and five of them are complex ions, which we calculated in salts of our own choice."]}, "run_times": {"this_property": ["r²SCAN single point with electric field gradients (5 atoms, 4,800 k-points): 1.8 min on 4 vCPUs (Intel Xeon).", "r²SCAN single point with electric field gradients on a coarser k-mesh as a check (5 atoms, 2,025 k-points): 25 s on 4 vCPUs (Intel Xeon).", "r²SCAN single point (5 atoms, 1,152 k-points): 31 s on 4 vCPUs (Intel Xeon).", "Together these used 11 vCPU-minutes."]}}